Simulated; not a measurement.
{"formula": "TiTaB2", "space_group": "Amm2", "property": "plasma frequency and Fermi velocity", "method": {"name": "r²SCAN", "program": "The DFT code and BoltzTraP2 26.3.1", "known_error": "In our tests on 28 metals, its plasma frequencies missed the measured ones by 13% in the median and were mostly too high, most of all in the magnets Fe and FeSn, at 1.7 and 2.6 times the measured."}, "notes": ["BoltzTraP2 interpolated the bands from 713 irreducible k-points. The sums over the Fermi surface are at 300 K, without spin–orbit coupling. The plasma frequency is Drude's, unscreened. All electrons are taken to have one mean free path λ, which isn't calculated. Correlations that make electrons heavier are left out."], "structure": {"cell": {"a": 3.085, "b": 3.274, "c": 8.609}, "sites": [["Ti", "2a", 0, 0, 0], ["Ta", "2b", 0.5, 0, 0.2909], ["B", "2a", 0, 0, 0.7023], ["B", "2b", 0.5, 0, 0.5853]], "relaxed_in": "r²SCAN", "starting_structure": "a calculated one from the Open Quantum Materials Database"}, "values": {"plasma_frequency_eV": 4.99, "rms_fermi_velocity_1e5_m_per_s": 5.33, "resistivity_times_mean_free_path_1e-16_ohm_m2": 11.1, "lowest_plasma_frequency_eV": 3.81, "highest_plasma_frequency_eV": 6.69, "resistivity_times_mean_free_path_along_best_axis_1e-16_ohm_m2": 6.43, "resistivity_times_mean_free_path_along_worst_axis_1e-16_ohm_m2": 17.5}, "ground_state": {"method": "r²SCAN", "program": "dft", "energy_above_hull_meV_per_atom": 0, "magnetic_order": "none"}, "notes_on_the_results": {"notes": ["The plasma frequency is 6.69 eV along a, 3.93 along b and 3.81 along c, with a root mean square of 4.99. On their own k-mesh, these sums have 0.36 states per eV and atom at the Fermi level.", "The resistivity times λ is 6.43 × 10⁻¹⁶ Ω m² along a, 17.3 along b and 17.5 along c, with a harmonic mean of 11.1."]}, "run_times": {"this_property": ["r²SCAN single point with band energies, 3 runs (4 atoms, 1,056 k-points): from 15 s (bands at 713 k-points) to 16 s (bands at 320 k-points) on 4 vCPUs (AMD EPYC), summing to 47 s.", "BoltzTraP2, band interpolation and Boltzmann transport, 2 runs (4 atoms, 3 bands): 4 s (288 irreducible k-points) and 5 s (713 irreducible k-points) on 4 vCPUs (Intel Xeon).", "Together these used 3.7 vCPU-minutes."]}}